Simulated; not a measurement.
{"formula": "NiRuRh6", "space_group": "P4/mmm", "property": "magnetocrystalline anisotropy and orbital moments", "method": {"name": "r²SCAN with spin–orbit coupling, in the projected form, by second variation, summed by tetrahedra", "program": "dft", "known_error": "On 20 ferromagnetic metals in our tests, given their measured structures and orders, it had the measured easy direction for 16 and the anisotropy constant within a factor of two for 10, but another order can reverse its sign. r²SCAN has no unique form for spins that can tilt. On 60 random magnets with small cells, in the DFT code but with smearing, older PAW data and coarser k-meshes, the spin–orbit part in its multicollinear form, which we trust less, differed from the projected form's by a median of 21%, and had the other sign for 6. In the projected form, second variation came within 10% of self-consistent runs for 56 of the 58 of those that had both."}, "notes": ["In the calculated order, spins are opposed in half of the Ni–Ni pairs at 3.77 Å and in all at 5.32 Å. The real crystal's pattern can be another.", "The anisotropy is for 0 K, and includes the dipolar energy. We haven't tested the orbital moments against measurements.", "An element's sites are numbered as they come in the structure.", "The remaining notes are on the crystal's structure and ground state.", "r²SCAN can give a metal moments that are too large, or that the real one lacks, and can choose the wrong order."], "values": {"anisotropy_constant_MJ_per_m3": 0.27, "anisotropy_energy_meV_per_magnetic_atom": 0.18, "easy_axis": "a", "hard_axis": "b", "direction_is_clear_of_the_k_point_error": true, "orbital_moments_μB": {"spins along a": {"Ni": 0.064, "Ru": 0.008, "Rh3": 0.002}, "spins along c": {"Ni": 0.07, "Ru": 0.005, "Rh3": 0.001}}}, "structure": {"cell": {"a": 3.765, "c": 7.544}, "sites": [["Ni", "1a", 0, 0, 0], ["Ru", "1b", 0, 0, 0.5], ["Rh", "1c", 0.5, 0.5, 0], ["Rh", "1d", 0.5, 0.5, 0.5], ["Rh", "4i", 0, 0.5, 0.25]], "relaxed_in": "r²SCAN", "starting_structure": "a calculated one from the Alexandria database"}, "ground_state": {"method": "r²SCAN", "program": "dft", "energy_above_hull_meV_per_atom": 24, "magnetic_order": "antiferromagnetic"}, "notes_on_the_results": {"notes": ["Spin–orbit coupling is added to the collinear state by second variation. In r²SCAN the spin moments within atomic spheres are Ni ±0.85; Ru ±0.10; Rh3 ±0.03 and 0.00 μB.", "The easiest direction is a. Spins along c cost 0.182 meV per magnetic atom more, and along b, the hardest, 0.253. The barrier between the first two is K = 0.273 MJ/m³, to within about 0.047 from the k-points and how they are summed. The order has less symmetry than the crystal, and this is for the domain whose spins are reversed by the shortest step along b and kept by that along a.", "In meV per magnetic atom, the energy along c less that along a is made of +0.180 from spin–orbit coupling in second variation with smearing, +0.001 from removing the smearing and +0.001 from the dipolar fields between the atoms (without a sample's shape). Half the change in each element's spin–orbit energy is Ni +0.254, Ru +0.034, Rh −0.108. That splits what two elements cause together equally between them, and would add up to the first part if second order were exact.", "Orbital moments are means over a site's atoms, projected on orthogonalised (Löwdin) atomic orbitals, in second variation, and positive where parallel to the atom's spin.", "The dipolar part is summed over the spin density of the run without spin–orbit coupling. It leaves out each atom's field on itself, taking an atom to be all the points that lie nearest to it.", "In its projected form, r²SCAN sees the spin density only along the direction that is being tested, so a tilt of the spins away from that direction has no exchange field.", "The finest k-mesh has 2,000 points. The directions' energies are summed on it by tetrahedra, which have no smearing but converge more slowly with the k-mesh. The density, the spin and orbital moments and the elements' shares have a Gaussian smearing of 0.1 eV. The PAW data and the cutoff, of 528 eV, are the defaults of the DFT code."]}, "run_times": {"this_property": ["r²SCAN single point (16 atoms, 250 k-points, spin-polarised): 48 s on 8 vCPUs (Intel Xeon).", "NumPy and SciPy, dipolar sum over the spin density: 6 s on 8 vCPUs (Intel Xeon).", "r²SCAN single point with force-theorem magnetic anisotropy, continued from the converged state (16 atoms, 250 k-points, 2,000-point k-mesh for the non-self-consistent bands, spin-polarised): 7.4 min on 8 vCPUs (Intel Xeon).", "Together these used 67 vCPU-minutes."]}}